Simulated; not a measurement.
{"formula": "NpBr6Cl", "space_group": "C2/m", "property": "Bader charges", "method": {"name": "r²SCAN+rVV10, with Bader's analysis of the density", "program": "our DFT code", "known_error": "In our tests on over 100 crystals, our DFT code's and VASP's mean charges of an element differed by 0.01 e in the median, and by about 0.3 e at most, in perchlorates, where our DFT code's match a calculation with all the electrons."}, "notes": ["Sites are numbered by element in the order of the structure's list, and are given only where an element's atoms differ by 0.05 e or more.", "A Bader charge is not an oxidation state: in a salt it's usually smaller, and in an alloy it also counts how the atoms share the space.", "Our own script averages the atoms' charges, and gives any maximum of the density on a bond between two like atoms of a non-metal or metalloid to those atoms.", "The values leave out spin–orbit coupling.", "The remaining notes are on the crystal's structure and ground state.", "A partly filled 5f shell has several states in r²SCAN, and a calculation can end in one that is up to 0.1 eV per atom above the lowest, with another gap and another ranking of the magnetic orders.", "The ground state's moments on neptunium are the spins alone, without the orbital moments that spin–orbit coupling brings. The real moments on neptunium, and their order, may be quite different, or they may vanish.", "r²SCAN puts the filled 5f levels of neptunium too high and the empty ones too low, so the real gap may be much wider than r²SCAN's, as it was by 1.5 to 2 eV in our tests of three dioxides.", "r²SCAN+rVV10 can choose the wrong magnetic order, or give one to a crystal that really has none."], "structure": {"cell": {"a": 12.427, "b": 10.212, "c": 5.328, "beta": 115.31}, "sites": [["Np", "2a", 0, 0, 0], ["Br", "4i", 0.469, 0, 0.677], ["Br", "8j", 0.1642, 0.182, 0.1614], ["Cl", "2c", 0, 0, 0.5]], "relaxed_in": "r²SCAN+rVV10", "starting_structure": "a calculated one from the Alexandria database"}, "values": {"mean_charges_e": {"Np": 2.17, "Br": -0.26, "Cl": -0.63}, "charges_of_unlike_sites_e": {"Br1": 0.01, "Br2": -0.39}, "mean_basin_volumes_Å3": {"Np": 18.2, "Br": 38.9, "Cl": 32.2}}, "ground_state": {"method": "r²SCAN+rVV10", "program": "our DFT code", "energy_above_hull_meV_per_atom": 102, "magnetic_order": "antiferromagnetic"}, "notes_on_the_results": {"notes": ["The basins leave out 7% of the cell, where the density is under 0.001 electrons per bohr³."]}, "run_times": {"this_property": ["Our DFT code, r²SCAN+rVV10 single point with Bader charges, with its SCF unconverged (32 atoms, 40 k-points, spin-polarised): 18 min on 16 vCPUs (Intel Xeon).", "Our DFT code, r²SCAN+rVV10 single point with Bader charges (32 atoms, 40 k-points, spin-polarised): 9.3 min on 32 vCPUs (Intel Xeon).", "Together these used 9.9 vCPU-hours."]}}